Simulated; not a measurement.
{"formula": "BaCuO2", "space_group": "Cmcm", "property": "relaxed structure and formation energy", "method": {"name": "r²SCAN", "program": "dft", "known_error": "On oxides and halides in our tests, it missed measured formation enthalpies by 0.07 eV per atom and volumes by 1% on average. Its competing phases and elements may have used any of our builds. Put on one zero, their energies agreed within 0.13 meV per atom in nine of ten, but about one magnetic run in fifty ended in another state."}, "notes": ["A learned potential took the relaxation's first steps, and DFT finished it. No distortion of lower symmetry was looked for, except any that an order of spins or orbitals brings, so the crystal may be unstable against one.", "The hull is built from a list of measured and predicted phases of these elements, in the same method. Most of those were relaxed by a learned potential and then loosely by DFT, which in a few left the potential's cell as it was.", "In our tests the cohesive energies of 22 transition metals missed by 0.4 eV per atom on average, and a compound carries its elements' errors in proportion.", "The formation energy is relative to bcc Ba, fcc Cu and O₂ molecules.", "Its gap is called direct or indirect in the zone of the magnetic cell, which is twice as large as the crystal's primitive cell and folds its bands.", "r²SCAN can choose the wrong magnetic order, or give one to a crystal that really has none."], "caution": "Some of these results are doubtful; see the notes after them.", "values": {"formation_energy_eV_per_atom": -1.844, "energy_above_hull_meV_per_atom": 21, "cohesive_energy_eV_per_atom": 4.75, "band_gap_eV": 1.18, "gap_is_direct": true, "least_direct_gap_eV": 1.18, "density_g_per_cm3": 5.97, "volume_Å3_per_atom": 16.2, "magnetic_order": "antiferromagnetic", "kind_of_order_is_decided_in_this_method": true, "net_moment_μB_per_formula_unit": 0.0, "dimensions_of_bonding": 3, "is_polar": false, "nearest_neighbours_Å": {"Cu–O": 1.96, "Ba–O": 2.74}, "neighbours": {"Ba": "8 O (2 at 2.74, 2 at 2.75 and 4 at 2.93 Å) [distorted BaO₈ cube]", "Cu": "4 O at 1.96 Å and 2 Cu at 2.38 Å [CuO₄ square, angles 85 to 95°]", "O": "2 Cu at 1.96 Å (75° apart) and 4 Ba (1 at 2.74, 1 at 2.75 and 2 at 2.93 Å)"}, "shortest_distances_of_other_pairs_Å": {"Ba–Cu": 3.44, "Ba–Ba": 3.68}, "lowest_mixture_of_other_formulas": [{"formula": "Ba2CuO3", "space_group": "Immm", "share_of_atoms": 0.5, "formation_energy_eV_per_atom": -2.188, "structure_is_from": "the Materials Project"}, {"formula": "BaCu2O3", "space_group": "Pmmn", "share_of_atoms": 0.5, "formation_energy_eV_per_atom": -1.489, "structure_is_by_analogy": true}], "energy_above_that_mixture_meV_per_atom": -5}, "structure": {"cell": {"a": 5.884, "b": 9.268, "c": 4.752}, "sites": [["Ba", "4c", 0, 0.3487, 0.25], ["Cu", "4a", 0, 0, 0], ["O", "8g", 0.2247, 0.0891, 0.25]], "relaxed_in": "r²SCAN", "before_relaxation": {"source": "a calculated one from the Alexandria database", "space_group": "Cmcm", "cell": {"a": 5.94, "b": 9.402, "c": 4.808}, "sites": [["Ba", "4c", 0, 0.348, 0.25], ["Cu", "4a", 0, 0, 0], ["O", "8g", 0.2261, 0.09, 0.25]]}}, "notes_on_the_results": {"notes": ["Through its 8 O, Ba shares faces with 2 Ba, edges with 6 Ba and 6 Cu, and corners with 4 Ba and 4 Cu. Through its 4 O, Cu shares edges with 6 Ba and 2 Cu, and corners with 4 Ba.", "The crystal lies 21 meV per atom above another structure of this formula, one from the Materials Project in space group Cmcm too but with its atoms arranged differently. That structure has a formation energy of −1.864 eV per atom and 16.5 Å³ per atom, and is listed with 8 atoms in its primitive cell. On its own mesh of k-points, that structure's gap is 1.0 eV in r²SCAN (a full calculation may find another magnetic order, and a gap that differs by about 1 eV).", "Without a U, the gap in r²SCAN of a compound with moments on an open d shell can be several times too narrow."]}, "run_times": {"relaxation_and_ground_state": ["The learned potential PET-MAD, first guess at the structure, which DFT may not use (8 atoms): 13 s on 4 vCPUs (AMD EPYC).", "r²SCAN single point, 15 runs: from 8 s (8 atoms, 72 k-points, spin-polarised) to 23 s (16 atoms, 96 k-points, spin-polarised, light settings) on 4 vCPUs (AMD EPYC), summing to 3.5 min.", "r²SCAN single point, 4 runs (16 atoms, spin-polarised): from 8 s (108 k-points, light settings) to 13 s (168 k-points) on 16 vCPUs, summing to 43 s.", "r²SCAN relaxation (8 atoms, 126 k-points, spin-polarised, 6 steps): 9 s on 16 vCPUs (AMD EPYC).", "r²SCAN single point with band energies, 3 runs (16 atoms, 168 k-points, spin-polarised): from 16 s (bands at 39 k-points) to 23 s (bands at 93 k-points) on 16 vCPUs (AMD EPYC), summing to 57 s.", "Together these used 44 vCPU-minutes."]}}